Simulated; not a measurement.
{"formula": "Ag2Co3F8", "space_group": "C2/m", "property": "electronic permittivity and Born charges", "method": {"name": "HSE06 perturbation theory, with the ions held, on the structure from r²SCAN+U (U = 2.3 eV on Co), in its magnetic order", "program": "dft", "known_error": "In our tests of HSE06 on 15 magnetic insulators, beside four in which it gave no value or didn't finish, the electronic permittivity was typically 6% from the measured one, and no crystal's mean error was much over 10%, except in two compounds of Eu, whose values were 20 and 51% too high."}, "notes": ["The indices and the reflectance, at normal incidence, hold well below the gap and above the vibrations, and the polarisability is by Clausius and Mossotti's relation. A single permittivity is a mean over directions, and the single index and the reflectance follow from the mean electronic permittivity. The principal indices are listed lowest first, and the birefringence is their spread.", "Tensors have x along a and y in the plane of a and b, and a Born tensor is that of the atom at its site's listed position, with a row for each direction of the field. An element's sites are numbered in the structure's order.", "The structure's stability wasn't tested in HSE06.", "The remaining notes are on the crystal's structure and ground state.", "In our tests on five chlorides and bromides, the gap in r²SCAN with a U was up to 1.5 eV too narrow. We have tested no fluoride, whose gap may be several eV too narrow.", "r²SCAN+U can choose the wrong magnetic order, or give one to a crystal that really has none."], "caution": "The crystal's structure or ground state is in some doubt; see the notes after the results.", "structure": {"cell": {"a": 10.75, "b": 6.272, "c": 5.4, "beta": 93.64}, "sites": [["Ag", "4i", 0.2811, 0, 0.9797], ["Co", "2a", 0, 0, 0], ["Co", "4h", 0, 0.2548, 0.5], ["F", "4i", 0.0975, 0, 0.6758], ["F", "4i", 0.3969, 0, 0.3561], ["F", "8j", 0.0978, 0.226, 0.1914]], "relaxed_in": "r²SCAN+U (U = 2.3 eV on Co)", "starting_structure": "a calculated one from the Alexandria database"}, "values": {"electronic_permittivity": 2.47, "refractive_index": 1.57, "principal_refractive_indices": [1.557, 1.565, 1.591], "birefringence": 0.034, "reflectance_below_the_gap": 0.049, "electronic_polarisability_Å3_per_formula_unit": 14.3, "electronic_permittivity_tensor": [[2.43, 0, -0.01], [0, 2.53, 0], [-0.01, 0, 2.45]], "born_charges_e": [{"site": "Ag", "mean": 1.35, "tensor": [[1.5, 0, 0.08], [0, 1.22, 0], [0.03, 0, 1.33]]}, {"site": "Co1", "mean": 2.12, "tensor": [[2.03, 0, 0.24], [0, 2.16, 0], [0.14, 0, 2.18]]}, {"site": "Co2", "mean": 2.21, "tensor": [[1.87, 0, -0.21], [0, 2.37, 0], [-0.09, 0, 2.38]]}, {"site": "F1", "mean": -1.15, "tensor": [[-1.05, 0, -0.14], [0, -1.1, 0], [-0.2, 0, -1.29]]}, {"site": "F2", "mean": -1.14, "tensor": [[-1.01, 0, -0.39], [0, -1.3, 0], [-0.37, 0, -1.11]]}, {"site": "F3", "mean": -1.17, "tensor": [[-1.16, -0.22, 0.27], [-0.2, -1.14, -0.23], [0.29, -0.16, -1.2]]}]}, "ground_state": {"method": "r²SCAN+U", "program": "dft", "energy_above_hull_meV_per_atom": 62, "magnetic_order": "ferromagnetic", "kind_of_order_is_decided_in_this_method": false}, "notes_on_the_results": {"notes": ["The remaining notes are on the crystal's structure and ground state.", "The magnetic order is undecided, since the lowest states are too close to rank with confidence.", "The gap depends on the order: in r²SCAN+U and on the same k-points, another state, with opposed spins and no net moment, has a gap that is 0.08 eV wider."]}, "run_times": {"this_property": ["HSE06 single point (13 atoms, 30 k-points, spin-polarised): 5.1 min on 16 vCPUs (Intel Xeon).", "HSE06 DFPT permittivity and Born charges with their ground state (13 atoms, 30 k-points, spin-polarised): 33 min on 16 vCPUs (Intel Xeon).", "Together these used 10 vCPU-hours."]}}